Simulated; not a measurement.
{"series": "Au on Si's site in different crystals, at a charge of 0, as a scatterer of heat", "what_changes": "the host, in order of its own conductivity", "about": "These values are gathered from the members' own records, and the series may have further members that aren't given here. A pair of members is compared in the methods that have both. The methods disagree on it if two put it in opposite orders, each by more than any stated margin, and it's otherwise too close to tell if one is within that margin. Signs are counted likewise. A percentage is null where the mean size is within the margin. Agreement between methods doesn't show that they're right.", "quantities": [{"quantity": "the thermal resistivity that 1e20 defects per cm³ add at 300 K, in m K/kW", "methods_and_checks": ["Each value is from VASP's force constants in that method, our T-matrix for one defect, and phono3py's Boltzmann equation, with our own sum over the three lowest branches. HSE06 and PBEsol take part of their force constants from r²SCAN, so the three aren't independent. Scattering by free carriers is left out, and for dopants that give them the measured added resistivity is typically four times r²SCAN's. For other impurities r²SCAN's is typically off by a factor of 1.6, either way. Both missed our pass mark of 1.5. Defects nearly always lower the conductivity, so the tally of signs says little here."], "members": [{"member": "4H-SiC", "note": "It's at 2b (0.3333, 0.6667, 0.25).", "r²SCAN": 5.26, "HSE06": 5.22, "PBEsol": 5.56}, {"member": "3C-SiC", "r²SCAN": 4.31, "HSE06": 4.29, "PBEsol": 4.58}], "agreement": {"all methods": {"on_each_member's_sign": {"agree": 2, "disagree": 0}, "on_each_pair's_order": {"agree": 1, "disagree": 0}}, "HSE06 against r²SCAN": {"on_each_member's_sign": {"agree": 2, "disagree": 0}, "on_each_pair's_order": {"agree": 1, "disagree": 0}, "mean_difference": -0.03, "mean_absolute_difference_as_percent_of_the_mean_size": 0.6, "mean_absolute_difference_in_changes_between_members_as_percent_of_their_mean_size": 2.1}, "PBEsol against r²SCAN": {"on_each_member's_sign": {"agree": 2, "disagree": 0}, "on_each_pair's_order": {"agree": 1, "disagree": 0}, "mean_difference": 0.285, "mean_absolute_difference_as_percent_of_the_mean_size": 6.0, "mean_absolute_difference_in_changes_between_members_as_percent_of_their_mean_size": 3.2}}}, {"quantity": "the fall in the conductivity, as a mean over directions, at 300 K with 1e20 defects per cm³, in per cent", "methods_and_checks": ["Each value is from VASP's force constants in that method, our T-matrix for one defect, and phono3py's Boltzmann equation, with our own sum over the three lowest branches. HSE06 and PBEsol take part of their force constants from r²SCAN, so the three aren't independent. Scattering by free carriers is left out, and for dopants that give them the measured added resistivity is typically four times r²SCAN's. For other impurities r²SCAN's is typically off by a factor of 1.6, either way. Both missed our pass mark of 1.5. Defects nearly always lower the conductivity, so the tally of signs says little here."], "members": [{"member": "4H-SiC", "note": "It's at 2b (0.3333, 0.6667, 0.25).", "r²SCAN": 68.4, "HSE06": 70.3, "PBEsol": 69.8}, {"member": "3C-SiC", "r²SCAN": 67.3, "HSE06": 68.9, "PBEsol": 67.9}], "agreement": {"margin": 1.0, "all methods": {"on_each_member's_sign": {"agree": 2, "disagree": 0}, "on_each_pair's_order": {"agree": 1, "disagree": 0}}, "HSE06 against r²SCAN": {"on_each_member's_sign": {"agree": 2, "disagree": 0}, "on_each_pair's_order": {"agree": 1, "disagree": 0}, "mean_difference": 1.75, "mean_absolute_difference_as_percent_of_the_mean_size": 2.6, "mean_absolute_difference_in_changes_between_members_as_percent_of_their_mean_size": 27.3}, "PBEsol against r²SCAN": {"on_each_member's_sign": {"agree": 2, "disagree": 0}, "on_each_pair's_order": {"agree": 1, "disagree": 0}, "mean_difference": 1.0, "mean_absolute_difference_as_percent_of_the_mean_size": 1.5, "mean_absolute_difference_in_changes_between_members_as_percent_of_their_mean_size": 72.7}}}, {"quantity": "the guest's mean stiffness against being moved alone, as a change in per cent from that of the atom that it replaces", "methods_and_checks": ["Each value is from VASP's force constants in that method, our T-matrix for one defect, and phono3py's Boltzmann equation, with our own sum over the three lowest branches. HSE06 and PBEsol take part of their force constants from r²SCAN, so the three aren't independent. Scattering by free carriers is left out, and for dopants that give them the measured added resistivity is typically four times r²SCAN's. For other impurities r²SCAN's is typically off by a factor of 1.6, either way. Both missed our pass mark of 1.5."], "members": [{"member": "4H-SiC", "note": "It's at 2b (0.3333, 0.6667, 0.25).", "r²SCAN": -52.0, "HSE06": -51.0, "PBEsol": -48.0}, {"member": "3C-SiC", "r²SCAN": -52.0, "HSE06": -51.0, "PBEsol": -48.0}], "agreement": {"margin": 2.0, "all methods": {"on_each_member's_sign": {"agree": 2, "disagree": 0}, "on_each_pair's_order": {"agree": 0, "disagree": 0, "too_close_to_tell": 1}}, "HSE06 against r²SCAN": {"on_each_member's_sign": {"agree": 2, "disagree": 0}, "on_each_pair's_order": {"agree": 0, "disagree": 0, "too_close_to_tell": 1}, "mean_difference": 1.0, "mean_absolute_difference_as_percent_of_the_mean_size": 1.9, "mean_absolute_difference_in_changes_between_members_as_percent_of_their_mean_size": null}, "PBEsol against r²SCAN": {"on_each_member's_sign": {"agree": 2, "disagree": 0}, "on_each_pair's_order": {"agree": 0, "disagree": 0, "too_close_to_tell": 1}, "mean_difference": 4.0, "mean_absolute_difference_as_percent_of_the_mean_size": 7.7, "mean_absolute_difference_in_changes_between_members_as_percent_of_their_mean_size": null}}}]}